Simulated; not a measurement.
{"formula": "Li2Sr3Mg2Bi4", "space_group": "P-3m1", "property": "orbital make-up of the electronic states", "method": {"name": "r²SCAN+rVV10, with Löwdin's projections of the states", "program": "our DFT code", "known_error": "In our tests on 61 crystals, our DFT code and VASP agreed within 0.05 eV on a centre and 1 point on a share nine times in ten, but another choice of orbitals often changes a share by 10 to 60% of itself, and typically moves a centre by 0.1 eV, or by 0.3 for an early metal's d and 0.7 for a metal's p."}, "notes": ["Our DFT code projects the states on free atoms' orbitals, made orthogonal by Löwdin's method, and our own script averages over energy, so counts and shares are approximate.", "A shell's centre is the mean energy of the middle 80% of its filled states, over all its element's atoms, and its marks are the means around their 10% and 90% points. Its count includes its share of the bonds, so a formally empty shell has one too.", "Energies are from the valence-band top, and states are counted down to −17 eV. A shell may have gaps between its marks, so its centre is a mean and needn't be a level. Weight in a distant band can pull a mark far out, and the centre too.", "The shares of the highest filled and the lowest empty state are means over any states that are degenerate with them. Those within 0.3 eV can differ, since a flatter band nearby can outweigh that state.", "The rest of the states lies in shells that aren't named, such as most elements' outer s, or in no orbital, as between the atoms. Most metals' empty p shells aren't projected on, so their neighbours' counts and shares take in part of that weight.", "The empty d shell of Sr is projected on for the shares, and not for the counts.", "The d shell of Sr is wide enough to take in part of the neighbours' states, so its weight in the filled states can be too high.", "These states are calculated without spin–orbit coupling, which would split Bi 6p, and could mix or swap the make-up of the band edges.", "The remaining notes are on the crystal's structure and ground state.", "The ground state's two gaps alone don't show whether spin–orbit coupling has inverted the bands.", "Without spin–orbit coupling, the gap in r²SCAN+rVV10 of a compound of Pb, Bi or Po can be far wider than the real one, as it is in PbTe and Bi₂Te₃.", "With spin–orbit coupling a gap in r²SCAN+rVV10 is usually too narrow, unless the bands are inverted, so it needn't be nearer the real one than the gap without."], "values": {"filled_shells": {"Bi 6s": {"electrons_per_atom": 1.8, "centre_eV": -10.36, "lower_mark_eV": -10.8, "upper_mark_eV": -9.4}, "Bi 6p": {"electrons_per_atom": 4.9, "centre_eV": -1.75, "lower_mark_eV": -3.3, "upper_mark_eV": -0.8}}, "shares_within_0.3_eV_of_the_valence_band_top_percent": {"Bi 6p": 90, "Sr 4d": 7, "the rest": 3}, "shares_within_0.3_eV_of_the_conduction_band_bottom_percent": {"Sr 4d": 58, "Bi 6p": 6, "Bi 6s": 1, "the rest": 35}, "shares_of_the_highest_filled_state_percent": {"Bi 6p": 97, "the rest": 3}, "shares_of_the_lowest_empty_state_percent": {"Sr 4d": 63, "Bi 6p": 4, "Bi 6s": 1, "the rest": 32}}, "structure": {"cell": {"a": 4.831, "c": 16.479}, "sites": [["Li", "2d", "1/3", "2/3", 0.1289], ["Sr", "1a", 0, 0, 0], ["Sr", "2c", 0, 0, 0.2611], ["Mg", "2d", "1/3", "2/3", 0.561], ["Bi", "2d", "1/3", "2/3", 0.3814], ["Bi", "2d", "1/3", "2/3", 0.8702]], "relaxed_in": "r²SCAN+rVV10", "starting_structure": "a calculated one from the Alexandria database"}, "ground_state": {"method": "r²SCAN+rVV10", "program": "our DFT code", "energy_above_hull_meV_per_atom": 8, "magnetic_order": "none"}, "run_times": {"this_property": ["Our DFT code, r²SCAN+rVV10 single point with density of states, 2 runs (11 atoms, 108 k-points, 676-point k-mesh for the density of states): 26 to 27 s each on 16 vCPUs (Intel Xeon).", "Of these, the runs added for the analysis of the shells (methods run: r²SCAN+rVV10) used 6.9 vCPU-minutes.", "Of these, the runs added for the analysis of the band edges (methods run: r²SCAN+rVV10) used 7.2 vCPU-minutes.", "A calculation may also rest on runs that weren't added for it."]}}